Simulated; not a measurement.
{"material": "amorphous Zr₃₉Al₂₅Hf₂₅Y₁₁ oxide", "family": "amorphous high-κ oxides", "design": {"base": "Zr", "second": "Al", "second_percent": 25, "third": "Hf", "third_percent": 25, "fourth": "Y", "fourth_percent": 11, "nitrogen": 0}, "nominal_atomic_percent": {"Al": 8.87, "Hf": 8.87, "O": 64.54, "Y": 3.9, "Zr": 13.83}, "method": "One cell of this glass, which learned potentials quenched from the melt and DFT then relaxed. One cell's values scatter about the glass's. Springs kept the hot anions from pairing. So fast a quench leaves more disorder than a real glass has, and the composition may really crystallise or unmix. VASP then calculated the cells in r²SCAN+rVV10 at one k-point, without spin. A cell counts as relaxed if no force is over 0.15 eV/Å. A learned potential proposes how the ions follow a strain or a field, and directions in which it slides are pinned. That can leave one cell's modulus a fifth too high. The moduli are Voigt's averages, an upper bound. Neighbours are counted within 1.32 times the cation's usual distance to its three nearest anions, and their means are over the cations. The mean bond length averages each kind of bond's median. The formation energy is from the elements' crystals and molecules, whose runs had their own cutoff and k-meshes, with no correction. The electrons' responses are plain r²SCAN's. The spectrum is of independent electrons on a finer mesh, with the empty bands raised by HSE06's shift. Tauc's line is fitted where α is 30,000 to 200,000 per cm, and no gap is given where it ends well below the cells' lowest transitions. The index is at 633 nm, from ε∞ in a finite field, with that spectrum's dispersion.", "check_against_measurements": {"summary": "Against measurements on dense films and bulk glasses of oxides and oxynitrides, this method's mean error, and its root-mean-square error in a change, were: density 1% low and 5% (45 cases); Young's modulus 18% low and 21% (29 cases); index 1% high and 3% (34 cases); dielectric constant κ 3% low and 37% (76 cases); Tauc gap 13% low and 23% (31 cases, and 1 with no value). Over amorphous materials of all sorts, they were 1% high and 2% for 50 bond lengths, and 1% high and 13% for 53 coordination numbers. No formation energy or thermal conductivity was compared.", "properties": {"density": {"bar": "met", "least_change_taken_as_resolved": "12%"}, "Young's modulus": {"bar": "missed, with an error in a change of 21% (23% among films), against a bar of 11% and 64% for predicting no change", "least_change_taken_as_resolved": "26%"}, "refractive index": {"bar": "missed, with an error in a change of 4.1% among films, against a bar of 3.5% and 19% for predicting no change", "least_change_taken_as_resolved": "7%"}, "dielectric constant κ": {"bar": "missed, with an error in a change of 37% (45% among films), against a bar of 15% and 90% for predicting no change", "least_change_taken_as_resolved": "57%"}, "Tauc gap": {"bar": "missed, with an error in a change of 23%, against a bar of 9% and 39% for predicting no change", "least_change_taken_as_resolved": "26%"}, "mean bond length": {"bar": "missed, with an error in a change of 2.7% among films, against a bar of 2% and 22% for predicting no change", "least_change_taken_as_resolved": "4%"}, "mean coordination number": {"bar": "missed, with an error in a change of 13% (15% among films), against a bar of 10% and 69% for predicting no change", "least_change_taken_as_resolved": "17%"}}}, "known_limit": "In the comparison with measurements, five of nine films with much La or Zr had a calculated κ of 1.6 to 1.8 times the measured one, though two of LaLuO₃ had a third too little. So a rise in κ that comes from adding either may not be real.", "atoms_in_the_cell": {"Al": 8, "Hf": 9, "O": 64, "Y": 4, "Zr": 14}, "density_g_per_cm3": 6.494, "youngs_modulus_gpa": 174.364, "mean_coordination": 6.457, "mean_bond_length_angstrom": 2.128, "formation_energy_ev_per_atom": -3.656, "static_dielectric_constant": 22.808, "refractive_index": 2.093, "tauc_gap_ev": 5.207, "bulk_modulus_gpa": 152.934, "shear_modulus_gpa": 66.552, "electronic_dielectric_constant": 4.254, "hse06_gap_between_levels_at_gamma_ev": 4.922, "failures": [], "structure_from_the_learned_potential": {"cubic_cell_side_angstrom": 10.487, "positions_angstrom": {"Al": [[9.326, 1.5, 0.368], [0.437, 6.398, 1.474], [6.045, 7.288, 8.079], [3.675, 1.355, 3.156], [6.06, 4.205, 7.831], [8.81, 4.394, 6.789], [1.448, 3.001, 4.814], [1.876, 10.264, 5.065]], "Hf": [[8.007, 4.848, 10.023], [2.589, 5.058, 10.167], [2.459, 8.271, 10.36], [5.477, 0.173, 5.694], [3.391, 4.677, 3.137], [0.391, 10.148, 8.142], [3.056, 8.434, 3.111], [8.232, 6.594, 2.567], [3.721, 1.971, 7.42]], "O": [[9.556, 7.814, 1.438], [4.859, 2.254, 5.741], [4.075, 8.897, 1.395], [4.304, 4.113, 10.421], [8.072, 2.06, 3.339], [0.904, 1.235, 5.085], [10.137, 5.368, 6.285], [1.463, 9.583, 6.617], [1.723, 8.027, 8.462], [1.919, 4.9, 4.634], [3.631, 9.383, 9.057], [2.8, 2.74, 3.739], [9.33, 0.028, 6.801], [1.348, 10.074, 0.025], [10.056, 7.831, 6.658], [1.032, 6.549, 10.267], [9.458, 5.213, 1.058], [1.999, 5.011, 1.633], [9.737, 1.485, 9.11], [4.565, 5.042, 4.909], [6.317, 6.809, 3.163], [8.815, 10.407, 0.986], [6.903, 5.816, 0.908], [10.388, 5.907, 3.134], [9.4, 2.702, 6.772], [8.342, 2.949, 0.709], [9.914, 8.794, 9.161], [7.021, 3.114, 8.902], [2.592, 10.481, 3.39], [1.188, 8.656, 4.188], [2.171, 6.943, 6.105], [0.306, 1.653, 1.391], [7.244, 7.441, 6.732], [7.114, 4.272, 6.365], [4.036, 1.581, 9.499], [7.348, 1.277, 5.806], [10.286, 3.19, 4.196], [6.702, 9.29, 4.721], [5.368, 9.104, 7.235], [2.078, 3.177, 6.536], [9.174, 10.146, 3.95], [1.701, 5.123, 8.203], [7.916, 4.7, 3.396], [3.791, 6.72, 10.363], [3.451, 0.253, 6.18], [6.501, 5.637, 8.696], [8.873, 7.445, 4.345], [1.727, 1.35, 8.33], [3.897, 6.622, 2.748], [4.335, 3.934, 7.688], [9.478, 4.542, 8.522], [1.395, 3.318, 9.98], [6.171, 8.16, 9.686], [5.297, 0.842, 3.627], [8.717, 6.741, 9.446], [7.077, 8.475, 1.586], [3.501, 1.646, 1.434], [6.071, 0.703, 0.61], [5.698, 1.054, 7.733], [3.992, 8.597, 4.932], [5.06, 3.517, 2.528], [4.495, 6.724, 7.204], [7.558, 10.238, 8.971], [1.584, 7.928, 1.771]], "Y": [[0.13, 9.696, 2.2], [5.659, 7.154, 5.119], [6.294, 3.257, 4.423], [7.135, 10.435, 2.651]], "Zr": [[3.107, 5.187, 6.427], [0.627, 3.219, 8.106], [8.476, 8.764, 5.769], [9.319, 1.433, 4.931], [5.193, 2.561, 0.673], [3.264, 8.564, 7.081], [7.862, 1.4, 7.856], [10.486, 6.734, 8.351], [5.439, 10.241, 9.335], [0.409, 6.712, 4.952], [5.415, 7.198, 1.263], [8.239, 8.608, 10.291], [9.315, 3.683, 2.499], [2.036, 1.464, 0.055]]}}, "structure_relaxed_by_dft": {"cubic_cell_side_angstrom": 10.463, "positions_angstrom": {"Al": [[9.276, 1.508, 0.364], [0.452, 6.359, 1.47], [6.028, 7.283, 8.058], [3.681, 1.357, 3.131], [6.023, 4.204, 7.823], [8.781, 4.393, 6.773], [1.449, 2.994, 4.797], [1.878, 10.241, 5.041]], "Hf": [[7.978, 4.832, 9.999], [2.587, 5.05, 10.135], [2.44, 8.258, 10.342], [5.465, 0.166, 5.673], [3.397, 4.658, 3.128], [0.392, 10.113, 8.108], [3.06, 8.417, 3.102], [8.215, 6.567, 2.556], [3.709, 1.961, 7.402]], "O": [[9.546, 7.777, 1.428], [4.842, 2.25, 5.72], [4.074, 8.891, 1.393], [4.301, 4.117, 10.402], [8.066, 2.046, 3.324], [0.909, 1.232, 5.066], [10.113, 5.364, 6.286], [1.467, 9.559, 6.585], [1.699, 8.039, 8.444], [1.917, 4.888, 4.614], [3.603, 9.376, 9.041], [2.801, 2.733, 3.725], [9.306, 0.035, 6.788], [1.351, 10.06, 0.106], [10.044, 7.838, 6.652], [1.035, 6.542, 10.236], [9.462, 5.174, 1.025], [1.994, 5.008, 1.627], [9.699, 1.489, 9.087], [4.561, 5.022, 4.891], [6.297, 6.799, 3.154], [8.802, 10.385, 0.983], [6.899, 5.809, 0.911], [10.362, 5.869, 3.119], [9.369, 2.699, 6.752], [8.254, 2.936, 0.704], [9.907, 8.783, 9.167], [6.964, 3.101, 8.898], [2.59, 10.46, 3.366], [1.187, 8.634, 4.176], [2.16, 6.931, 6.095], [0.264, 1.729, 1.395], [7.235, 7.409, 6.716], [7.084, 4.263, 6.365], [4.033, 1.583, 9.476], [7.327, 1.265, 5.783], [10.263, 3.191, 4.196], [6.687, 9.255, 4.714], [5.364, 9.066, 7.236], [2.065, 3.163, 6.516], [9.161, 10.113, 3.946], [1.698, 5.119, 8.179], [7.906, 4.68, 3.377], [3.779, 6.715, 10.332], [3.444, 0.253, 6.167], [6.474, 5.631, 8.685], [8.864, 7.416, 4.336], [1.714, 1.331, 8.318], [3.885, 6.606, 2.747], [4.305, 3.921, 7.678], [9.439, 4.521, 8.509], [1.403, 3.315, 9.95], [6.144, 8.142, 9.673], [5.288, 0.83, 3.623], [8.686, 6.731, 9.415], [7.082, 8.447, 1.596], [3.519, 1.662, 1.419], [6.057, 0.684, 0.611], [5.672, 1.051, 7.707], [3.983, 8.58, 4.93], [5.061, 3.496, 2.519], [4.476, 6.699, 7.195], [7.541, 10.207, 8.941], [1.592, 7.883, 1.777]], "Y": [[0.134, 9.666, 2.2], [5.651, 7.126, 5.107], [6.289, 3.25, 4.406], [7.129, 10.405, 2.647]], "Zr": [[3.097, 5.176, 6.41], [0.617, 3.214, 8.087], [8.46, 8.744, 5.752], [9.302, 1.432, 4.918], [5.239, 2.572, 0.652], [3.251, 8.542, 7.071], [7.827, 1.396, 7.832], [10.455, 6.726, 8.337], [5.418, 10.213, 9.323], [0.41, 6.696, 4.933], [5.402, 7.184, 1.254], [8.223, 8.591, 10.27], [9.321, 3.655, 2.476], [2.047, 1.472, 0.067]]}}, "run_times": ["melt and quench on the learned potential PET-MAD-S 1.6 (with VASP's single points, to correct its pressure), 6 runs (99 to 104 atoms): 7,538 to 12,922 s each on 4 vCPUs (AMD EPYC, Intel Xeon).", "r²SCAN+rVV10 relaxation in VASP, 6 runs (99 to 104 atoms): 264 to 439 s each on 16 vCPUs (AMD EPYC, Intel Xeon).", "r²SCAN response to a field in VASP, 4 runs (99 to 104 atoms): 768 to 2,508 s each on 16 vCPUs (AMD EPYC, Intel Xeon).", "r²SCAN+rVV10 force constants in VASP, 4 runs (99 to 104 atoms): 525 to 1,075 s each on 16 vCPUs (AMD EPYC, Intel Xeon).", "r²SCAN+rVV10 elastic constants in VASP, 6 runs (99 to 104 atoms): 896 to 1,449 s each on 16 vCPUs (AMD EPYC, Intel Xeon).", "HSE06 levels in VASP, 4 runs (99 to 104 atoms): 158 to 380 s each on 16 vCPUs (AMD EPYC, Intel Xeon).", "r²SCAN optical spectrum in VASP, 4 runs (99 to 104 atoms): 450 to 997 s each on 16 vCPUs (AMD EPYC, Intel Xeon)."]}